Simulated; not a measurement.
{"formula": "MgFeV(P2O7)2", "space_group": "P1", "property": "effective masses", "method": {"name": "r²SCAN+U without spin–orbit coupling or phonons, as the bare bands' conductivity masses, averaged over each edge's carriers at 300 K", "program": "The DFT code and BoltzTraP2 26.3.1"}, "notes": ["A carrier's mass is the harmonic mean over directions.", "The distance to the next band is the least at one k-point, among the states within 0.1 eV of the edge.", "A density-of-states mass is that of one band with both spins which would hold as many carriers.", "The moments are held in their order, which a real crystal may have lost at 300 K. Another order, even of nearly the same energy, can halve or double a heavy mass.", "Values are capped at 50 mₑ. A heavier mass is only rough, and the interpolation's noise can make it far too light.", "These masses can depend strongly on the U, and with the same U two codes differed by a quarter in one of our tests. Real carriers in such a crystal may hop as small polarons, which are left out.", "Coordinates of k are in the reciprocal axes of the conventional cell.", "The remaining notes are on the crystal's structure and ground state.", "In our tests on oxides, the gap in r²SCAN with a U missed measured ones by 0.5 eV on average, and was about as often too wide as too narrow.", "r²SCAN+U can choose the wrong magnetic order, or give one to a crystal that really has none."], "caution": "Some of these results are doubtful; see the notes after them.", "values": {"electron_mass_mₑ": "over 50", "electron_masses_by_direction_mₑ": {"at 3° from a": "over 50", "at 3° from the normal to the ac plane": "over 50", "at 2° from c": "over 50"}, "electron_density_of_states_mass_mₑ": 21, "effective_density_of_conduction_states_at_300_K_per_cm3": 2.4e+21, "conduction_bottom_at": "zone-boundary point k = (0.5, 0.5, −0.5)", "distance_to_the_next_conduction_band_of_its_spin_eV": 0.03, "distance_to_the_conduction_bottom_of_the_other_spin_eV": 1.93, "hole_mass_mₑ": 20, "hole_masses_by_direction_mₑ": {"at 7° from a": 9.2, "at 15° from [1−1−1]": 29, "at 25° from the normal to the ac plane": "over 50"}, "hole_density_of_states_mass_mₑ": 9.0, "effective_density_of_valence_states_at_300_K_per_cm3": 6.7e+20, "valence_top_at": "zone-boundary point k = (0.5, 0.5, −0.5)", "distance_to_the_next_valence_band_of_its_spin_eV": 0.08, "distance_to_the_valence_top_of_the_other_spin_eV": 1.68}, "structure": {"cell": {"a": 4.85, "b": 6.879, "c": 8.244, "alpha": 89.57, "beta": 90.91, "gamma": 70.82}, "sites": [["Mg", "1a", -0.0489, 0.1697, 0.0468], ["Fe", "1a", 0.3703, 0.726, 0.188], ["V", "1a", 0.9265, 0.195, 0.665], ["P", "1a", 0.3406, 0.3769, 0.4537], ["P", "1a", 0.5296, 0.957, 0.8572], ["P", "1a", 0.7552, 0.9809, 0.3599], ["P", "1a", 0.9248, 0.5563, 0.9558], ["O", "1a", -0.0203, 0.9727, 0.2264], ["O", "1a", 0.1637, 0.636, 1.0095], ["O", "1a", 0.0674, 0.3252, 0.4895], ["O", "1a", 0.3243, 0.0081, 0.7143], ["O", "1a", 0.2655, 0.573, 0.3536], ["O", "1a", 0.3776, 0.9722, 0.0211], ["O", "1a", 0.5231, 0.2064, 0.3255], ["O", "1a", 0.5291, 0.3707, 0.603], ["O", "1a", 0.6037, 0.8248, 0.3328], ["O", "1a", 0.7129, 0.7198, 0.8347], ["O", "1a", 0.7482, 0.5075, 0.0959], ["O", "1a", 0.7466, 0.0777, 0.8639], ["O", "1a", 0.8779, 0.9727, 0.5284], ["O", "1a", 1.0294, 0.3555, 0.8627]], "relaxed_in": "r²SCAN+U (U = 2.5 eV on Fe and 1 eV on V)", "starting_structure": "a calculated one from the Materials Project"}, "ground_state": {"method": "r²SCAN+U", "program": "dft", "energy_above_hull_meV_per_atom": 27, "magnetic_order": "ferrimagnetic"}, "notes_on_the_results": {"notes": ["Electrons, whose edge lies at the zone-boundary point k = (0.5, 0.5, −0.5): 87 mₑ at 3° from a, 420 at 3° from the normal to the ac plane and 1900 at 2° from c, with a harmonic mean of 210. Their density-of-states mass, that of one band with both spins which would hold as many carriers as all their valleys do, is 20.7 mₑ. At the edge's own wavevector, the next band of its spin lies 0.11 eV higher. Among the states within 0.1 eV of the edge, that vertical distance falls to about 0.03 eV. The other spin's edge lies about 1.93 eV higher.", "Holes, whose edge lies at the zone-boundary point k = (0.5, 0.5, −0.5): 9.17 mₑ at 7° from a, 29.1 at 15° from [1−1−1] and 240 at 25° from the normal to the ac plane, with a harmonic mean of 20.3. Their density-of-states mass, that of one band with both spins which would hold as many carriers as all their valleys do, is 8.96 mₑ. At the edge's own wavevector, the next band of its spin lies 0.24 eV lower. Among the states within 0.1 eV of the edge, that vertical distance falls to about 0.08 eV. The other spin's edge lies about 1.68 eV lower.", "The gap of these bands, 1.13 eV, is well under HSE06's, 2.35, but HSE06 can overstate the gaps of such compounds, so either may be the nearer.", "The remaining notes are on the crystal's structure and ground state.", "The crystal's relaxation moved far from the starting structure."], "on_the_method": {"known_error": "We have no test on magnets or on bands as narrow as its electrons' and holes', whose masses depend strongly on the functional and the U, and whose real carriers often hop as small polarons."}}, "run_times": {"this_property": ["r²SCAN+U single point with band energies, 5 runs (21 atoms, 160 k-points, spin-polarised): from 40 s (bands at 1 k-point) to 4.9 min (bands at 320 k-points) on 16 vCPUs, summing to 9.8 min.", "BoltzTraP2, band interpolation and Boltzmann transport (21 atoms, 5 bands, 288 irreducible k-points): 5 s on 4 vCPUs (Intel Xeon).", "Together these used 2.6 vCPU-hours."]}}